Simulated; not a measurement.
{"property": "hyperfine couplings of a paramagnetic defect, as ESR and ENDOR would see them", "host": "Hf₀.₅Zr₀.₅O₂ in hafnia's polar orthorhombic form, with Hf and Zr in alternate (001) planes", "formula": "HfZrO4", "defect": "Si on a site of Hf next to an interstitial H", "symbol": "Si_Hf–H_i", "charge": 0, "spin_S": "1/2", "method": "Every coupling is calculated by DFT, and not measured, in the plane-wave PAW program VASP 6.6.1 (a patched build), with the tensors as in Szász, Hornos, Marsman and Gali (Phys. Rev. B 88, 075202). Each is under its method's name: the screened hybrid HSE06; DD-PBE0, an unscreened hybrid with a share of 1/ε∞ = 0.205 of exact exchange (with ε∞ from r²SCAN in our DFT code); the meta-GGA r²SCAN; or the GGA PBEsol. With less exact exchange a trapped carrier tends to spread further. The cell has 144 sites, on r²SCAN's lattice from our DFT code, with the Γ point alone, a cutoff of 400 eV and the PAW files H, Hf_sv, O, Si_GW and Zr_sv_GW. The starting structure and the spin came from an earlier search over sites, shapes and spins, in r²SCAN and HSE06 in our DFT code. HSE06 relaxed it at that spin, aiming at forces under 0.05 eV/Å. Each method was then made self-consistent at that one structure and spin, from HSE06's orbitals. The contact term includes VASP's perturbative term for the core's polarisation at O, which VASP finds with a GGA's potential in every method. It leaves out the frozen core's polarisation at Hf, Si and Zr. No quadrupole coupling is given for Hf, as the field gradient there depends too much on the PAW file or on spin–orbit coupling. The calculation is scalar-relativistic, with no spin–orbit coupling, and so has no g shift and no orbital term. It has no vibrations either. Nuclear spins, moments and abundances are from EasySpin's table, after Stone (IAEA INDC(NDS)-0658 and 0650).", "lab_check": "For nuclei other than transition-metal guests' own, the method passed its check against 73 measured couplings of 45 centres: HSE06's median error in a coupling's size was 7%, with 65 within 30%. DD-PBE0's was 7%, r²SCAN's 10% and PBEsol's 19%. HSE06's median error in 16 measured quadrupole couplings' sizes was 8%, and 58 of 71 centres had the point group of their source's model. Signs weren't checked, and many of the measured values were read from abstracts or from others' tables. Another 8 measured centres have no finished calculation.", "known_error": "In tests in HSE06 on a few centres, the largest coupling of the atom with the most spin changed by up to 7% in a cell twice as large (5 centres, in SiC, AlN, Si₃N₄ and HfO₂), by up to 3% with a higher cutoff and finer grids (9 centres), and by under 1% when relaxed further (10). In the first two of those tests, weaker couplings changed by up to 11% and 6%. All of those were at the Γ point. For five more centres in smaller cells of InGaZnO₄, In₂O₃ and ZnO, three of them at a mean-value point, the higher cutoff and finer grids changed none by over 4%. In narrower gaps the spin reaches further, and the errors are larger: for Se⁺ in Si, in PBEsol, 512 sites on a mesh changed the nearest Si's coupling by about 20%, and a weaker one by over a factor of two. Each PAW file was tested on a few small radicals or free ions, against all-electron X2C in PySCF in the same functional, with the coupling's operator by our own code. Each isotope below has VASP's error in a for the worst test with s-like spin, and for the worst with pure p or d spin, whose a comes from polarisation alone, where there was such a test. Those errors are percentages of the all-electron HSE06 value, and a positive one lies on the side away from zero. With p or d spin, much of r²SCAN's and PBEsol's difference from HSE06 in a is this error in the core's treatment, so b and the atoms' spins compare the functionals more fairly. The field gradients weren't tested in that way. Quadrupole couplings of B, Zn, Ga, Ge and In may be somewhat off. Searching 61 defects again, with three times the random moves, found a lower state at 7 of their 183 stable charges (4%).", "definitions": "Couplings are for H = S·A·I, with the state's whole spin S, and include the sign of the isotope's magnetic moment. The isotropic part a is the contact term. The axial part b is half of the dipolar principal value of largest size, so an axial tensor has a + 2b along its axis and a − b across it. At g = 2, 28.0 MHz splits a line by 1 mT. Vzz is the electric field gradient's principal value of largest size, and η is |Vxx − Vyy|/|Vzz|. In the methods other than HSE06, b and Vzz are from the principal values whose axes lie nearest to HSE06's. An atom's spin is the net spin, in electrons, of all the space that is nearer to it than to any other atom, so a vacancy's is shared among its neighbours. The parts by angular momentum are those within its PAW sphere, which misses much of a diffuse orbital and can take in some of a neighbour's. Places are in Å from the defect's middle. They and the axes are in the Cartesian frame of the primitive cell below. A small v is a vacancy.", "notes": ["In the search this charge was never the lowest, at any Fermi level in the gap, so it would be seen only out of equilibrium, as after light or irradiation.", "A small a of Zr is rough, and wasn't used in finding the point group. The couplings were calculated with VASP's fine grid doubled. "], "structure_in_HSE06": {"in_words": "One H lies between the sites, with 1 O at 1.00 Å. One Si lies 0.80 Å from a 7-fold site of Hf, with 3 O at 1.64 to 1.66 Å and 1 H at 1.89 Å. Those two atoms are 1.89 Å apart.", "atoms_as_element_x_y_z_spin": ["H -0.59 -0.69 0.27 0.22", "Si 0.59 0.69 -0.27 0.39", "O -1.17 -1.13 0.96 0.09", "O -0.49 1.71 -0.96 0.07", "O 2.02 1.00 -1.00 0.03", "O 0.84 1.06 1.33 0.05", "O -1.47 -1.23 -1.66 0.02", "O 1.59 -1.47 1.04 0.02", "Hf -2.40 -2.46 -0.32 0.00", "Zr 0.00 -2.44 2.23 0.00", "O 1.49 -1.54 -1.68 0.03", "O -1.82 1.65 1.50 0.00", "Zr -2.72 -0.03 2.24 0.00"]}, "spin_on_all_atoms_by_element": {"HSE06": {"H": 0.22, "Hf": 0.01, "O": 0.35, "Si": 0.39, "Zr": 0.02}, "DD-PBE0": {"H": 0.22, "Hf": 0.01, "O": 0.36, "Si": 0.39, "Zr": 0.03}, "r²SCAN": {"H": 0.22, "Hf": 0.01, "O": 0.35, "Si": 0.39, "Zr": 0.03}, "PBEsol": {"H": 0.21, "Hf": 0.01, "O": 0.37, "Si": 0.36, "Zr": 0.04}}, "isotopes": {"²⁹Si": {"I": "1/2", "γ/2π_MHz/T": -8.465, "natural_abundance_percent": 4.6832, "tests_on_radicals": {"with s-like spin": {"all_electron_a_in_HSE06_MHz": -416, "VASP's_error_percent": {"HSE06": 1, "r²SCAN": -5, "PBEsol": 2}}, "with pure p spin": {"all_electron_a_in_HSE06_MHz": -145, "VASP's_error_percent": {"HSE06": 3, "r²SCAN": -15, "PBEsol": 8}}, "VASP's_error_in_b_in_HSE06_percent": -1}}, "¹H": {"I": "1/2", "γ/2π_MHz/T": 42.577, "natural_abundance_percent": 99.9885, "tests_on_radicals": {"with s-like spin": {"all_electron_a_in_HSE06_MHz": 1440, "VASP's_error_percent": {"HSE06": 0, "r²SCAN": 1, "PBEsol": 0}}}}, "¹⁷O": {"I": "5/2", "γ/2π_MHz/T": -5.774, "Q_barn": -0.0256, "natural_abundance_percent": 0.038, "tests_on_radicals": {"with s-like spin": {"all_electron_a_in_HSE06_MHz": -275, "VASP's_error_percent": {"HSE06": 3, "r²SCAN": 15, "PBEsol": 6}}, "with pure p spin": {"all_electron_a_in_HSE06_MHz": -58.8, "VASP's_error_percent": {"HSE06": 5, "r²SCAN": 69, "PBEsol": 19}}, "VASP's_error_in_b_in_HSE06_percent": 2}}, "⁹¹Zr": {"I": "5/2", "γ/2π_MHz/T": -3.975, "Q_barn": -0.176, "natural_abundance_percent": 11.22, "tests_on_radicals": {"with pure d spin": {"all_electron_a_in_HSE06_MHz": 241, "VASP's_error_percent": {"HSE06": 16, "r²SCAN": 58}}, "with s-like spin": {"all_electron_a_in_HSE06_MHz": -255, "VASP's_error_percent": {"HSE06": -12, "r²SCAN": -9, "PBEsol": -10}}, "VASP's_error_in_b_in_HSE06_percent": 0}}, "¹⁷⁷Hf": {"I": "7/2", "γ/2π_MHz/T": 1.728, "Q_barn": 3.37, "natural_abundance_percent": 18.6, "tests_on_radicals": {"with pure d spin": "none", "with s-like spin": {"all_electron_a_in_HSE06_MHz": 511, "VASP's_error_percent": {"HSE06": 10, "r²SCAN": 10, "PBEsol": 12}}, "VASP's_error_in_b_in_HSE06_percent": -7}}}, "about_the_shells": "No symmetry was imposed on the runs. The approximate point group has those of the crystal's operations that keep the nearby atoms within 0.07 Å (0.2 Å in a flexible network, if its bonds match), and the main spins and their couplings within 15%, in HSE06 or on a mesh if one was run. Spins and tensors are averaged over it, since the supercell and its k-point often have less symmetry than the defect. Where they split like nuclei by more than that, the group found is too low. A shell is the nuclei of one element that lie about as far from the defect's middle and whose principal values match within about 5% of the largest, by symmetry or by chance. Its values are their mean, and its place, neighbours and axis are those of one of them. Only the defect's own atoms, those with the most spin and the most strongly coupled are given, and none that lies nearly as close to the defect's image in the next cell. The values are for one frozen structure, whose spin can be gathered on fewer atoms than ESR finds. A real centre that hops or tunnels between like distortions shows their average, and one on another of the host's sites may differ.", "approximate_point_group": "C1", "shells": [{"nucleus": "²⁹Si", "count": 1, "role": "the defect's own and the one with the most spin in HSE06", "place_Å": "0.59 0.69 -0.27", "neighbours": "3 O at 1.64 to 1.66 Å", "spin_on_each_atom": {"HSE06": 0.393, "DD-PBE0": 0.389, "r²SCAN": 0.388, "PBEsol": 0.362}, "spin_in_its_sphere_in_HSE06": {"s": 0.118, "p": 0.159, "d": 0.019}, "isotropic_a_MHz": {"HSE06": -1087, "DD-PBE0": -1077, "r²SCAN": -1080, "PBEsol": -1003}, "axial_b_MHz": {"HSE06": -56.5, "DD-PBE0": -55.8, "r²SCAN": -55.4, "PBEsol": -50.3}, "principal_values_in_HSE06_MHz": [-1200, -1031, -1030], "axis_of_b_in_HSE06": "0.35 0.93 0.05"}, {"nucleus": "¹H", "count": 1, "role": "the defect's own", "place_Å": "-0.59 -0.69 0.27", "from_the_nearest_atom_with_the_most_spin_Å": 1.89, "neighbours": "1 O at 1.00 Å", "spin_on_each_atom": {"HSE06": 0.221, "DD-PBE0": 0.219, "r²SCAN": 0.219, "PBEsol": 0.209}, "spin_in_its_sphere_in_HSE06": {"s": 0.001, "p": 0.021}, "isotropic_a_MHz": {"HSE06": -5.18, "DD-PBE0": -1.99, "r²SCAN": 5.09, "PBEsol": 17.9}, "axial_b_MHz": {"HSE06": 35.9, "DD-PBE0": 35.4, "r²SCAN": 36.4, "PBEsol": 31.8}, "principal_values_in_HSE06_MHz": [66.6, -41.7, -40.4], "axis_of_b_in_HSE06": "0.65 0.54 -0.54"}, {"nucleus": "¹⁷O", "count": 1, "place_Å": "-1.17 -1.13 0.96", "from_the_nearest_atom_with_the_most_spin_Å": 2.81, "neighbours": "1 H at 1.00 Å, 2 Zr at 2.17 to 2.29 Å and 1 Hf at 2.22 Å", "spin_on_each_atom": {"HSE06": 0.085, "DD-PBE0": 0.085, "r²SCAN": 0.086, "PBEsol": 0.079}, "spin_in_its_sphere_in_HSE06": {"s": 0.008, "p": 0.072}, "isotropic_a_MHz": {"HSE06": -65.1, "DD-PBE0": -64.0, "r²SCAN": -67.6, "PBEsol": -60.2}, "core's_part_of_a_in_HSE06_MHz": 12.0, "axial_b_MHz": {"HSE06": -15.3, "DD-PBE0": -15.2, "r²SCAN": -15.4, "PBEsol": -13.9}, "principal_values_in_HSE06_MHz": [-95.7, -49.8, -49.8], "axis_of_b_in_HSE06": "0.59 0.56 -0.58", "quadrupole_coupling_eQVzz/h_MHz": {"HSE06": -5.46, "DD-PBE0": -5.43, "r²SCAN": -5.47, "PBEsol": -5.04}, "η_in_HSE06": 0.25}, {"nucleus": "¹⁷O", "count": 1, "place_Å": "-0.49 1.71 -0.96", "from_the_nearest_atom_with_the_most_spin_Å": 1.64, "neighbours": "1 Si at 1.64 Å, 1 Hf at 2.21 Å and 1 Zr at 2.22 Å", "spin_on_each_atom": {"HSE06": 0.072, "DD-PBE0": 0.072, "r²SCAN": 0.071, "PBEsol": 0.073}, "spin_in_its_sphere_in_HSE06": {"s": 0.007, "p": 0.056}, "isotropic_a_MHz": {"HSE06": -57.2, "DD-PBE0": -56.4, "r²SCAN": -59.0, "PBEsol": -52.6}, "core's_part_of_a_in_HSE06_MHz": 9.21, "axial_b_MHz": {"HSE06": -12.4, "DD-PBE0": -12.4, "r²SCAN": -12.5, "PBEsol": -11.9}, "principal_values_in_HSE06_MHz": [-82.0, -45.2, -44.3], "axis_of_b_in_HSE06": "-0.10 0.98 -0.18", "quadrupole_coupling_eQVzz/h_MHz": {"HSE06": -2.94, "DD-PBE0": -2.91, "r²SCAN": -2.77, "PBEsol": -2.69}, "η_in_HSE06": 0.97}, {"nucleus": "¹⁷O", "count": 1, "place_Å": "0.84 1.06 1.33", "from_the_nearest_atom_with_the_most_spin_Å": 1.66, "neighbours": "1 Si at 1.66 Å and 2 Zr at 2.10 to 2.28 Å", "spin_on_each_atom": {"HSE06": 0.053, "DD-PBE0": 0.054, "r²SCAN": 0.052, "PBEsol": 0.054}, "spin_in_its_sphere_in_HSE06": {"s": 0.005, "p": 0.04}, "isotropic_a_MHz": {"HSE06": -39.7, "DD-PBE0": -39.0, "r²SCAN": -40.4, "PBEsol": -35.1}, "core's_part_of_a_in_HSE06_MHz": 6.63, "axial_b_MHz": {"HSE06": -9.11, "DD-PBE0": -9.12, "r²SCAN": -9.06, "PBEsol": -8.75}, "principal_values_in_HSE06_MHz": [-58.0, -30.9, -30.4], "axis_of_b_in_HSE06": "0.41 0.65 0.64", "quadrupole_coupling_eQVzz/h_MHz": {"HSE06": -3.36, "DD-PBE0": -3.34, "r²SCAN": -3.28, "PBEsol": -3.1}, "η_in_HSE06": 0.87}, {"nucleus": "¹⁷O", "count": 1, "place_Å": "2.02 1.00 -1.00", "from_the_nearest_atom_with_the_most_spin_Å": 1.64, "neighbours": "1 Si at 1.64 Å, 1 Hf at 2.12 Å and 1 Zr at 2.26 Å", "spin_on_each_atom": {"HSE06": 0.032, "DD-PBE0": 0.033, "r²SCAN": 0.031, "PBEsol": 0.033}, "spin_in_its_sphere_in_HSE06": {"s": 0.003, "p": 0.024}, "isotropic_a_MHz": {"HSE06": -26.7, "DD-PBE0": -26.5, "r²SCAN": -27.8, "PBEsol": -25.1}, "core's_part_of_a_in_HSE06_MHz": 3.91, "axial_b_MHz": {"HSE06": -5.76, "DD-PBE0": -5.77, "r²SCAN": -5.69, "PBEsol": -5.47}, "principal_values_in_HSE06_MHz": [-38.2, -21.2, -20.6], "axis_of_b_in_HSE06": "0.74 0.64 -0.21", "quadrupole_coupling_eQVzz/h_MHz": {"HSE06": 3.2, "DD-PBE0": 3.17, "r²SCAN": 3.05, "PBEsol": 2.96}, "η_in_HSE06": 0.77}, {"nucleus": "⁹¹Zr", "count": 1, "place_Å": "-0.08 2.71 2.26", "from_the_nearest_atom_with_the_most_spin_Å": 3.3, "neighbours": "7 O at 2.09 to 2.31 Å", "spin_on_each_atom": {"HSE06": 0.005, "DD-PBE0": 0.005, "r²SCAN": 0.005, "PBEsol": 0.007}, "spin_in_its_sphere_in_HSE06": {"s": 0.001, "d": 0.003}, "isotropic_a_MHz": {"HSE06": -5.1, "DD-PBE0": -5.22, "r²SCAN": -4.95, "PBEsol": -6.29}, "axial_b_MHz": {"HSE06": -0.78, "DD-PBE0": -0.8, "r²SCAN": -0.8, "PBEsol": -0.94}, "principal_values_in_HSE06_MHz": [-6.66, -4.41, -4.22], "axis_of_b_in_HSE06": "0.72 -0.69 -0.07", "quadrupole_coupling_eQVzz/h_MHz": {"HSE06": 18.8, "DD-PBE0": 18.8, "r²SCAN": 18.6, "PBEsol": 18.5}, "η_in_HSE06": 0.23}, {"nucleus": "¹⁷⁷Hf", "count": 1, "place_Å": "3.00 2.74 -0.29", "from_the_nearest_atom_with_the_most_spin_Å": 3.17, "neighbours": "7 O at 2.09 to 2.28 Å", "spin_on_each_atom": {"HSE06": 0.003, "DD-PBE0": 0.003, "r²SCAN": 0.004, "PBEsol": 0.004}, "spin_in_its_sphere_in_HSE06": {"d": 0.003}, "isotropic_a_MHz": {"HSE06": 4.94, "DD-PBE0": 5.07, "r²SCAN": 4.95, "PBEsol": 5.23}, "axial_b_MHz": {"HSE06": 0.52, "DD-PBE0": 0.54, "r²SCAN": 0.5, "PBEsol": 0.57}, "principal_values_in_HSE06_MHz": [5.99, 4.5, 4.33], "axis_of_b_in_HSE06": "0.23 0.77 0.60"}], "agreement_between_methods": {"about": "Each is against HSE06. The overlap is 1 − Σ|s − s′|/Σ(|s| + |s′|) over all atoms, and is 1 where their spins are the same. The counts and the mean are over the shells above that have a principal value of 5 MHz or more in HSE06, and the mean is of the changes' sizes, in the principal value whose axis lies nearest to that of HSE06's largest. DD-PBE0 has nearly HSE06's share of exact exchange in this host, so their agreement is little test.", "DD-PBE0": {"overlap_of_the_atoms'_spins": 0.99, "shells_with_the_same_sign_of_a": "8 of 8", "same_strongest_shell": true, "mean_change_in_the_largest_principal_value_percent": 2}, "r²SCAN": {"overlap_of_the_atoms'_spins": 0.99, "shells_with_the_same_sign_of_a": "7 of 8", "same_strongest_shell": true, "mean_change_in_the_largest_principal_value_percent": 4}, "PBEsol": {"overlap_of_the_atoms'_spins": 0.95, "shells_with_the_same_sign_of_a": "7 of 8", "same_strongest_shell": true, "mean_change_in_the_largest_principal_value_percent": 11}}, "host_crystal": {"space_group": "Pc", "primitive_cell_Å": ["0.0000 5.0511 0.0000", "-0.0077 0.0000 5.0781", "5.2654 0.0000 -0.0080"], "supercell_matrix": [[-2, 1, -1], [1, -2, -1], [-1, -2, 1]], "nearest_image_Å": 12.5}, "run_times": ["a rough start in PBEsol or PBEsol+U, an HSE06 relaxation, and the couplings in HSE06 and then in the three other methods, in VASP (145 atoms): 12,152 s on 16 vCPUs (AMD EPYC)."]}